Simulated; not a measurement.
{"material": "amorphous Si₉₂Mg₈ oxide", "family": "silicate glasses and oxynitrides", "design": {"base": "Si", "second": "Mg", "second_percent": 8, "third": null, "third_percent": 0, "fourth": null, "fourth_percent": 0, "nitrogen": 0}, "nominal_atomic_percent": {"Mg": 2.74, "O": 65.75, "Si": 31.51}, "method": "One cell of this glass, which learned potentials quenched from the melt and DFT then relaxed. One cell's values scatter about the glass's. Springs kept the hot anions from pairing. So fast a quench leaves more disorder than a real glass has, and the composition may really crystallise or unmix. VASP then calculated the cells in r²SCAN+rVV10 at one k-point, without spin. A learned potential proposes how the ions follow a strain or a field, and directions in which it slides are pinned. That can leave one cell's modulus a fifth too high. The moduli are Voigt's averages, an upper bound. Neighbours are counted within 1.32 times the cation's usual distance to its three nearest anions, and their means are over the cations. The mean bond length averages each kind of bond's median. The formation energy is from the elements' crystals and molecules, with no correction. The electrons' responses are plain r²SCAN's. The spectrum is of independent electrons on a finer mesh, with the empty bands raised by HSE06's shift. Tauc's line is fitted where α is 30,000 to 200,000 per cm, and no gap is given where it ends well below the cells' lowest transitions. The index is at 633 nm, from ε∞ in a finite field, with that spectrum's dispersion.", "check_against_measurements": {"summary": "Against measurements on dense films and bulk glasses of oxides and oxynitrides, this method's mean error, and its root-mean-square error in a change, were: density 1% low and 5% (45 cases); Young's modulus 18% low and 21% (29 cases); index 1% high and 3% (34 cases); dielectric constant κ 3% low and 37% (76 cases); Tauc gap 13% low and 23% (31 cases, and 1 with no value). Over amorphous materials of all sorts, they were 1% high and 2% for 50 bond lengths, and 1% high and 13% for 53 coordination numbers. No formation energy or thermal conductivity was compared.", "properties": {"density": {"bar": "met", "least_change_taken_as_resolved": "12%"}, "Young's modulus": {"bar": "missed, with an error in a change of 21% (23% among films), against a bar of 11% and 64% for predicting no change", "least_change_taken_as_resolved": "26%"}, "refractive index": {"bar": "missed, with an error in a change of 4.1% among films, against a bar of 3.5% and 19% for predicting no change", "least_change_taken_as_resolved": "7%"}, "dielectric constant κ": {"bar": "missed, with an error in a change of 37% (45% among films), against a bar of 15% and 90% for predicting no change", "least_change_taken_as_resolved": "57%"}, "Tauc gap": {"bar": "missed, with an error in a change of 23%, against a bar of 9% and 39% for predicting no change", "least_change_taken_as_resolved": "26%"}, "mean bond length": {"bar": "missed, with an error in a change of 2.7% among films, against a bar of 2% and 22% for predicting no change", "least_change_taken_as_resolved": "4%"}, "mean coordination number": {"bar": "missed, with an error in a change of 13% (15% among films), against a bar of 10% and 69% for predicting no change", "least_change_taken_as_resolved": "17%"}}}, "atoms_in_the_cell": {"Mg": 3, "O": 65, "Si": 31}, "density_g_per_cm3": 2.424, "youngs_modulus_gpa": 77.531, "mean_coordination": 4.0, "mean_bond_length_angstrom": 1.652, "formation_energy_ev_per_atom": -2.977, "static_dielectric_constant": 4.542, "refractive_index": 1.508, "tauc_gap_ev": 7.217, "bulk_modulus_gpa": 49.037, "shear_modulus_gpa": 31.351, "electronic_dielectric_constant": 2.25, "hse06_gap_between_levels_at_gamma_ev": 6.109, "failures": [], "structure_from_the_learned_potential": {"cubic_cell_side_angstrom": 11.094, "positions_angstrom": {"Mg": [[4.225, 9.378, 3.179], [4.014, 9.923, 0.217], [1.405, 10.31, 1.443]], "O": [[2.828, 8.969, 4.394], [0.587, 5.892, 9.443], [9.153, 6.532, 0.598], [4.563, 8.084, 6.596], [9.814, 2.089, 9.443], [7.252, 1.891, 8.729], [8.084, 1.717, 2.808], [4.825, 10.738, 6.32], [7.435, 8.731, 10.224], [5.861, 1.665, 4.978], [4.778, 5.89, 1.958], [8.294, 9.069, 7.593], [0.7, 10.344, 8.385], [0.858, 5.352, 4.475], [3.812, 3.36, 5.499], [0.492, 7.601, 0.477], [4.384, 5.448, 7.02], [6.892, 7.012, 8.346], [9.825, 7.985, 2.647], [5.373, 3.901, 3.561], [0.342, 7.923, 4.799], [11.03, 3.994, 7.699], [2.293, 6.304, 2.525], [5.085, 2.996, 7.717], [10.911, 5.439, 2.045], [4.958, 0.274, 10.519], [2.751, 6.372, 11.085], [8.461, 3.907, 4.45], [0.615, 9.818, 3.087], [10.19, 4.284, 10.816], [9.13, 9.124, 5.054], [8.035, 1.923, 0.183], [5.739, 10.277, 3.871], [2.518, 3.656, 7.689], [9.245, 6.49, 4.683], [8.594, 10.945, 9.794], [0.876, 1.566, 7.186], [3.896, 8.284, 1.437], [1.776, 8.062, 9.251], [11.083, 6.419, 6.857], [1.122, 2.779, 9.645], [9.192, 5.753, 8.443], [11.01, 2.153, 0.804], [6.95, 4.478, 8.811], [8.688, 4.132, 1.887], [10.446, 2.634, 3.307], [3.407, 10.736, 1.947], [7.533, 5.405, 6.356], [1.581, 3.691, 2.479], [6.898, 5.95, 3.755], [2.116, 10.167, 10.684], [7.41, 10.915, 5.881], [2.394, 6.782, 6.089], [7.589, 10.652, 1.15], [3.257, 9.878, 8.227], [1.035, 10.4, 5.723], [9.85, 11.044, 6.778], [3.467, 2.056, 0.841], [1.51, 1.141, 2.381], [5.839, 1.596, 1.505], [5.783, 9.412, 8.402], [5.383, 2.942, 10.315], [3.726, 1.784, 3.533], [9.647, 9.217, 0.395], [4.487, 6.335, 4.537]], "Si": [[0.561, 2.439, 2.263], [9.808, 7.935, 4.24], [10.754, 5.518, 8.159], [6.156, 3.078, 8.904], [3.155, 1.212, 2.183], [7.648, 5.65, 7.965], [7.377, 1.154, 1.462], [4.565, 9.535, 7.345], [7.13, 8.577, 8.621], [1.176, 5.211, 2.884], [0.93, 6.531, 5.576], [9.688, 5.065, 1.038], [4.751, 2.658, 4.392], [1.125, 2.932, 8.015], [8.885, 3.084, 3.129], [8.657, 10.043, 6.336], [0.357, 0.03, 7.002], [5.951, 0.031, 5.182], [10.822, 2.836, 10.451], [3.952, 3.878, 7.005], [10.067, 7.809, 1.057], [3.999, 6.696, 6.042], [4.907, 1.684, 0.133], [1.342, 9.449, 4.435], [8.019, 5.43, 4.815], [8.383, 1.44, 9.771], [1.948, 9.672, 9.155], [3.46, 6.735, 1.446], [1.406, 6.957, 10.351], [8.269, 9.893, 10.972], [5.359, 5.511, 3.434]]}}, "structure_relaxed_by_dft": {"cubic_cell_side_angstrom": 11.076, "positions_angstrom": {"Mg": [[4.221, 9.365, 3.166], [4.014, 9.901, 0.213], [1.414, 10.286, 1.434]], "O": [[2.837, 8.949, 4.389], [0.578, 5.875, 9.433], [9.131, 6.523, 0.595], [4.575, 8.081, 6.578], [9.8, 2.077, 9.427], [7.23, 1.88, 8.718], [8.064, 1.705, 2.82], [4.8, 10.732, 6.286], [7.41, 8.711, 10.212], [5.864, 1.668, 4.965], [4.781, 5.883, 1.944], [8.293, 9.042, 7.588], [0.692, 10.329, 8.367], [0.857, 5.338, 4.474], [3.813, 3.365, 5.485], [0.499, 7.588, 0.479], [4.393, 5.445, 7.013], [6.849, 7.005, 8.331], [9.811, 7.97, 2.646], [5.379, 3.896, 3.545], [0.353, 7.913, 4.792], [10.985, 3.988, 7.686], [2.292, 6.294, 2.52], [5.055, 2.981, 7.718], [10.888, 5.428, 2.048], [4.955, 0.276, 10.503], [2.751, 6.349, 11.06], [8.45, 3.897, 4.462], [0.622, 9.786, 3.072], [10.168, 4.27, 10.803], [9.122, 9.112, 5.05], [8.02, 1.909, 0.19], [5.743, 10.265, 3.845], [2.496, 3.682, 7.656], [9.248, 6.474, 4.687], [8.579, 10.918, 9.779], [0.88, 1.572, 7.165], [3.886, 8.273, 1.43], [1.77, 8.047, 9.231], [11.071, 6.422, 6.854], [1.125, 2.779, 9.625], [9.161, 5.765, 8.431], [11.003, 2.134, 0.803], [6.931, 4.467, 8.797], [8.664, 4.12, 1.891], [10.428, 2.623, 3.307], [3.405, 10.716, 1.939], [7.501, 5.406, 6.346], [1.584, 3.681, 2.472], [6.907, 5.95, 3.737], [2.12, 10.15, 10.663], [7.383, 10.878, 5.887], [2.401, 6.769, 6.077], [7.568, 10.626, 1.157], [3.25, 9.859, 8.203], [1.035, 10.387, 5.708], [9.83, 11.038, 6.763], [3.447, 2.054, 0.839], [1.505, 1.126, 2.397], [5.821, 1.596, 1.513], [5.784, 9.428, 8.376], [5.373, 2.946, 10.311], [3.719, 1.787, 3.53], [9.632, 9.203, 0.396], [4.497, 6.323, 4.527]], "Si": [[0.562, 2.426, 2.267], [9.799, 7.922, 4.238], [10.721, 5.517, 8.149], [6.138, 3.071, 8.895], [3.144, 1.208, 2.185], [7.617, 5.648, 7.954], [7.358, 1.146, 1.472], [4.561, 9.534, 7.322], [7.113, 8.566, 8.608], [1.175, 5.2, 2.882], [0.933, 6.52, 5.572], [9.662, 5.056, 1.04], [4.752, 2.66, 4.381], [1.115, 2.941, 7.995], [8.867, 3.074, 3.137], [8.644, 10.023, 6.333], [0.354, 0.038, 6.984], [5.944, 0.034, 5.163], [10.808, 2.826, 10.436], [3.942, 3.881, 6.995], [10.054, 7.794, 1.057], [4.007, 6.691, 6.031], [4.893, 1.686, 0.14], [1.349, 9.43, 4.426], [8.012, 5.424, 4.813], [8.368, 1.432, 9.755], [1.942, 9.655, 9.133], [3.457, 6.72, 1.436], [1.405, 6.939, 10.332], [8.251, 9.869, 10.959], [5.369, 5.508, 3.417]]}}, "run_times": ["melt and quench on the learned potential PET-MAD-S 1.6, 6 runs (99 to 102 atoms): 3,268 to 7,168 s each on 4 vCPUs (AMD EPYC, Intel Xeon).", "r²SCAN+rVV10 relaxation in VASP, 6 runs (99 to 102 atoms): 235 to 478 s each on 16 vCPUs (AMD EPYC, Intel Xeon).", "r²SCAN response to a field in VASP, 4 runs (99 to 102 atoms): 782 to 1,574 s each on 16 vCPUs (AMD EPYC, Intel Xeon).", "r²SCAN+rVV10 force constants in VASP, 4 runs (99 to 102 atoms): 446 to 664 s each on 16 vCPUs (AMD EPYC, Intel Xeon).", "r²SCAN+rVV10 elastic constants in VASP, 6 runs (99 to 102 atoms): 618 to 1,216 s each on 16 vCPUs (AMD EPYC, Intel Xeon).", "HSE06 levels in VASP, 4 runs (99 to 102 atoms): 133 to 177 s each on 16 vCPUs (AMD EPYC, Intel Xeon).", "r²SCAN optical spectrum in VASP, 4 runs (99 to 102 atoms): 366 to 615 s each on 16 vCPUs (AMD EPYC, Intel Xeon).", "r²SCAN response to a field in VASP (again, by damped steps, as the Born charges had missed their sum rule), 2 runs (99 to 102 atoms): 1,035 to 1,550 s each on 16 vCPUs (Intel Xeon)."]}